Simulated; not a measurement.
{"formula": "SrMg14MnO16", "space_group": "Pmmm", "property": "relaxed structure and formation energy", "method": {"name": "r²SCAN+U (U = 1.7 eV on Mn)", "program": "dft", "known_error": "On oxides and halides with a U in our tests, it missed measured formation enthalpies by 0.03 eV per atom and volumes by 1% on average. Its competing phases and elements may have used any of our builds. Put on one zero, their energies agreed within 0.13 meV per atom in nine of ten, but about one magnetic run in fifty ended in another state."}, "notes": ["A learned potential took the relaxation's first steps, and DFT finished it. No distortion of lower symmetry was looked for, except any that an order of spins or orbitals brings, so the crystal may be unstable against one.", "The hull is built from a list of measured and predicted phases of these elements, in the same method. Most of those were relaxed by a learned potential and then loosely by DFT, which in a few left the potential's cell as it was.", "The energies of the metals with a U, and of O₂, F₂ and Cl₂, each have a shift that is fitted to measured formation enthalpies.", "A label such as Mg1 counts that element's sites, in the structure's order.", "The formation energy is relative to fcc Sr (ferromagnetic in r²SCAN, unlike the real metal; the moments lower that metal by about 8 meV per Sr atom), hcp Mg, Mn's fitted energy and O₂'s fitted energy.", "In our tests on oxides of divalent Mn or Ni, the gap in r²SCAN with a U was mostly too narrow, by up to 1.8 eV.", "r²SCAN+U can choose the wrong magnetic order, or give one to a crystal that really has none."], "structure": {"cell": {"a": 4.357, "b": 8.599, "c": 8.591}, "sites": [["Sr", "1a", 0, 0, 0], ["Mg", "1c", 0, 0, 0.5], ["Mg", "1g", 0, 0.5, 0.5], ["Mg", "2o", 0.5, 0.2583, 0], ["Mg", "2p", 0.5, 0.2513, 0.5], ["Mg", "2s", 0.5, 0, 0.2598], ["Mg", "2t", 0.5, 0.5, 0.2534], ["Mg", "4u", 0, 0.255, 0.2573], ["Mn", "1e", 0, 0.5, 0], ["O", "1b", 0.5, 0, 0], ["O", "1d", 0.5, 0, 0.5], ["O", "1f", 0.5, 0.5, 0], ["O", "1h", 0.5, 0.5, 0.5], ["O", "2m", 0, 0.2662, 0], ["O", "2n", 0, 0.2531, 0.5], ["O", "2q", 0, 0, 0.2722], ["O", "2r", 0, 0.5, 0.2625], ["O", "4v", 0.5, 0.2505, 0.2501]], "relaxed_in": "r²SCAN+U (U = 1.7 eV on Mn)", "before_relaxation": {"source": "a calculated one from the Materials Project", "space_group": "Pmmm", "cell": {"a": 4.414, "b": 8.692, "c": 8.694}, "sites": [["Sr", "1a", 0, 0, 0], ["Mg", "1c", 0, 0, 0.5], ["Mg", "1g", 0, 0.5, 0.5], ["Mg", "2o", 0.5, 0.2584, 0], ["Mg", "2p", 0.5, 0.2513, 0.5], ["Mg", "2s", 0.5, 0, 0.2597], ["Mg", "2t", 0.5, 0.5, 0.2529], ["Mg", "4u", 0, 0.2553, 0.2573], ["Mn", "1e", 0, 0.5, 0], ["O", "1b", 0.5, 0, 0], ["O", "1d", 0.5, 0, 0.5], ["O", "1f", 0.5, 0.5, 0], ["O", "1h", 0.5, 0.5, 0.5], ["O", "2m", 0, 0.266, 0], ["O", "2n", 0, 0.2529, 0.5], ["O", "2q", 0, 0, 0.2718], ["O", "2r", 0, 0.5, 0.2624], ["O", "4v", 0.5, 0.2504, 0.2497]]}}, "values": {"formation_energy_eV_per_atom": -2.872, "energy_above_hull_meV_per_atom": 111, "band_gap_eV": 2.24, "density_g_per_cm3": 3.81, "volume_Å3_per_atom": 10.06, "magnetic_order": "antiferromagnetic", "kind_of_order_is_decided_in_this_method": true, "net_moment_μB_per_formula_unit": 0.0, "dimensions_of_bonding": 3, "is_polar": false, "nearest_neighbours_Å": {"Mg–O": 1.96, "Mn–O": 2.01, "Sr–O": 2.18}, "neighbours": {"Sr": "6 O (2 at 2.18, 2 at 2.29 and 2 at 2.34 Å) [SrO₆ octahedron]", "Mg1 and Mg2": "6 O at 1.96 to 2.18 Å [MgO₆ octahedron, uneven bonds]", "Mg3, Mg4, Mg5, Mg6 and Mg7": "6 O at 2.06 to 2.23 Å [MgO₆ octahedron, angles 86 to 96°]", "Mn": "6 O (2 at 2.01, 2 at 2.18 and 2 at 2.25 Å) [MnO₆ octahedron, uneven bonds]", "O1": "2 Sr at 2.18 Å and 4 Mg (2 at 2.22 and 2 at 2.23 Å)", "O2, O4 and O6": "6 Mg at 2.06 to 2.18 Å", "O3": "4 Mg (2 at 2.08 and 2 at 2.18 Å) and 2 Mn at 2.18 Å", "O5": "1 Mn at 2.01 Å, 4 Mg (2 at 2.18 and 2 at 2.21 Å) and 1 Sr at 2.29 Å", "O7": "5 Mg (1 at 1.96, 2 at 2.18 and 2 at 2.20 Å) and 1 Sr at 2.34 Å", "O8": "5 Mg (1 at 2.04, 2 at 2.11 and 2 at 2.18 Å) and 1 Mn at 2.25 Å", "O9": "6 Mg (3 at 2.15, 1 at 2.16 and 2 at 2.18 Å)"}, "shortest_distances_of_other_pairs_Å": {"Mg–Mg": 2.96, "Mg–Mn": 3.01, "Sr–Mg": 3.11}, "lowest_mixture_of_other_formulas": [{"formula": "MgO", "space_group": "Fm-3m", "share_of_atoms": 0.875, "formation_energy_eV_per_atom": -3.047, "structure_is_from": "the Materials Project"}, {"formula": "SrMnO2", "space_group": "Pnma", "share_of_atoms": 0.125, "formation_energy_eV_per_atom": -2.532, "structure_is_from": "our own calculations"}], "energy_above_that_mixture_meV_per_atom": 111}, "notes_on_the_results": {"notes": ["Through its 6 O, Sr shares edges with 12 Mg, and corners with 2 Sr (Sr–O–Sr 180°), 2 Mg and 2 Mn. Through its 6 O, each Mg shares edges with 0 to 2 Sr, 8 to 12 Mg and 0 to 2 Mn, and corners with 0 to 2 Sr, 4 to 6 Mg (Mg–O–Mg 173 to 180°) and 0 to 2 Mn. Through its 6 O, Mn shares edges with 12 Mg, and corners with 2 Sr, 2 Mg and 2 Mn (Mn–O–Mn 180°).", "Another structure of this formula, one from the Materials Project in space group P4/mmm, lies 5 meV per atom below the crystal, which counts as a tie, and has nearly the same volume.", "Occupations of the d shells' natural orbitals, out of 1 for each spin, with U = 1.7 eV on Mn: Mn, majority 1.00 × 3, 0.99, 0.98 and minority 0.13, 0.09, 0.04 × 2, 0.03.", "Whether the band gap is direct is left open, since the calculated cell, of 64 atoms, is nearly 32 copies of a smaller one, whose bands it folds together."]}, "run_times": {"relaxation_and_ground_state": ["The learned potential PET-OMat, first guess at the structure, which DFT may not use (32 atoms): 13 s on 4 vCPUs (AMD EPYC).", "r²SCAN+U single point, 3 runs (32 atoms, spin-polarised): from 15 s (24 k-points, light settings) to 24 s (32 k-points) on 4 vCPUs (AMD EPYC), summing to 61 s.", "r²SCAN+U single point, 10 runs (spin-polarised): from 8 s (64 atoms, 12 k-points, light settings) to 33 s (64 atoms, 81 k-points) on 16 vCPUs (AMD EPYC), summing to 2.4 min.", "r²SCAN+U relaxation (32 atoms, 32 k-points, spin-polarised, 5 steps): 21 s on 16 vCPUs (AMD EPYC).", "r²SCAN+U single point with band energies, 2 runs (64 atoms, 81 k-points, spin-polarised): 67 s (bands at 33 k-points) and 70 s (bands at 26 k-points) on 16 vCPUs (AMD EPYC).", "Together these used 85 vCPU-minutes."]}}